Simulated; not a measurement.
{"formula": "Zr3Sn2Se8", "space_group": "C2/m", "property": "point defect", "of": {"defect": "In on Sn's site"}, "method": {"name": "r²SCAN+rVV10 supercell at one k-point, searched from several starting structures in PBEsol, corrected for its size, and set against HSE06's band edges", "program": "VASP 6.6.1, with our DFT code for the band edges and the permittivity, and pydefect 0.10.1 for the correction"}, "notes": ["Charges from +3 to −1 were calculated, in a supercell of 52 atoms whose images lie 10.2 Å apart. There, at one mean-value k-point, away from Γ, VASP relaxed 16 defect structures with PBEsol, and then, with r²SCAN+rVV10, the best at each charge that the defect held. A relaxation stops, often at its first step in the second functional, once it is predicted to gain under 4 meV more in the first or 8 meV in the second, and that gain is counted. One that runs out of steps may have up to 50 meV left. The size correction (after Kumagai and Oba) uses a static permittivity of 35 to 97 by axis."], "caution": "Some of these results are doubtful; see the notes after them.", "values": {"host_band_gap_eV": 0.9, "stable_charges": [1, -1], "further_charges_may_be_stable": true, "transition_levels": [{"charges": "+1/-1", "above_valence_band_eV": 0.43, "below_conduction_band_eV": 0.47}], "formation_energy_with_fermi_level_at_valence_band_top_eV": {"+3": 0.68, "+2": 0.36, "+1": 0.0, "0": 0.46, "-1": 0.85}, "formation_energy_with_fermi_level_in_mid_gap_eV": 0.41, "growth_for_these_energies": {"favours_the_defect": "most", "chemical_potentials_from_elements_at_0_K_eV": {"In": -0.58, "Sn": -0.24}, "in_equilibrium_with": ["the phases into which the crystal would decompose, in its place", "solid ZrSe₂ from the Materials Project", "solid ZrSnSe₃ (structure by analogy)", "solid InSe from the Materials Project"]}, "capture_of_a_carrier": {"charge_before": 0, "captures": "electron", "zero_phonon_line_eV": 0.5, "relaxation_energy_eV": 0.23, "mean_phonon_energy_meV": 18, "huang_rhys_factor": 12.5, "classical_barrier_to_nonradiative_capture_eV": 0.08, "emission_peak_if_radiative_eV": 0.28, "emission_width_at_300_K_eV": 0.26}}, "structure": {"cell": {"a": 14.494, "b": 7.68, "c": 6.749, "beta": 107.25}, "sites": [["Zr", "2a", 0, 0, 0], ["Zr", "4h", 0, 0.2623, 0.5], ["Sn", "4i", 0.2513, 0, 0.8341], ["Se", "4i", 0.1093, 0, 0.3982], ["Se", "4i", 0.3835, 0, 0.5614], ["Se", "8j", 0.1119, 0.2426, 0.9013]], "relaxed_in": "r²SCAN+rVV10", "starting_structure": "a calculated one from the Alexandria database"}, "ground_state": {"method": "r²SCAN+rVV10", "program": "our DFT code", "energy_above_hull_meV_per_atom": 82, "magnetic_order": "none"}, "notes_on_the_results": {"notes": ["Aligned by the mean electrostatic potential, HSE06's valence-band top lies 0.14 eV below r²SCAN+rVV10's, and its conduction-band bottom 0.17 eV above r²SCAN+rVV10's, whose gap is 0.59 eV with the supercell's settings. These values leave out spin–orbit coupling, which hardly changes the ground state's gap. Unless it is said below, a deep level stays put while those edges move, so its depth changes by that edge's shift.", "The level (+1/−1) takes more than one electron at once, but there the charge 0 lies 0.03 eV higher, so near that a negative U isn't shown.", "At a charge of −1, it has 6 Se at 2.96 to 3.08 Å, where Sn had 6 Se at 2.88 to 3.05 Å. At a charge of +1, it has 5 Se at 2.72 to 2.79 Å, where Sn had 6 Se at 2.88 to 3.05 Å (of which 1 Se is now 3.47 Å away), and lies 0.4 Å off the site.", "At a charge of +3 it or the atoms near it can rearrange, but the best such structure that was found misses being stable by 0.68 eV where it comes nearest: it has 4 Se at 2.55 to 3.05 Å, where Sn had 6 Se at 2.88 to 3.05 Å (of which 2 Se are now 3.13 to 3.87 Å away), and lies 1.1 Å off the site, and 2 Se atoms have moved 0.7 to 0.8 Å towards the defect's site, and two Se have formed a bond of 2.53 Å.", "These energies put the crystal 82 meV per atom above its competing phases of other formulas, so it is taken as level with them, which narrows the chemical potentials' range or fixes them.", "At a charge of 0 the defect can capture an electron from the conduction-band bottom, which frees 0.50 eV. The atoms then move, by 4.1 amu^½ Å in mass-weighted distance, and give 0.23 eV to phonons, so the emission peaks at 0.28 eV. Of that relaxation, 0.08 eV is the correction for the cell's size, mostly for the ions' polarisation beyond it. The motion and its forces are only those within the cell. By the forces that set off that motion, the phonons' mean energy is 18 meV, and so the Huang–Rhys factor is 12. That makes the band 0.15 eV wide at half its height in the cold, and 0.26 eV at 300 K. The two states' parabolas cross 0.08 eV up, which is the classical barrier to capture without light. Any error in HSE06's gap passes into these energies. This capture is at the level (0/−1), 0.40 eV above the valence-band top and 0.50 eV below the conduction-band bottom. That isn't among the levels above, since the state at a charge of 0 misses being stable by 0.03 eV where it comes nearest. In that state, with one unpaired electron and 30% of the atoms' spin on one In, it has 6 Se at 2.87 to 3.19 Å, where Sn had 6 Se at 2.88 to 3.05 Å. Stiff modes rule the phonons' mean energy, so the Huang–Rhys factor is a lower bound. In our tests in GaN, this method's emission peaks were 0.15 to 0.9 eV too low.", "With the Fermi level less than 0.04 eV below the conduction-band bottom its energy is below zero, so it would form until it had pushed the Fermi level back. No growth is in equilibrium with so unstable a crystal. Its own atoms' chemical potentials are on average 0.08 eV higher than those that are used, and one element's may be many times that, which would shift the formation energies, but not the levels.", "At a charge of +2, where it isn't stable, the last carriers may be the band's own, which only so small a cell holds near the defect. Only the nearest neighbours are listed, so longer bonds may be left out.", "The remaining notes are on the crystal's structure and ground state.", "At its size, the gap in r²SCAN+rVV10 is typically 20 to 40% too narrow, by our tests, and can be under half the real one."], "on_the_method": {"known_error": "Twenty donors' levels were 0.15 eV from measured ones on average, but the seven deeper than 0.1 eV were 0.4 off and the worst 1.4; formation energies were 0.5 eV off for Schottky and Frenkel pairs, nearly all in halides, and a like calculation of neutral oxygen vacancies was 0.8 eV off."}}, "run_times": {"this_property": ["Our DFT code, r²SCAN single point, 2 runs (13 atoms): 13 s (30 k-points) and 20 s (120 k-points) on 4 vCPUs (Intel Xeon).", "Our DFT code, r²SCAN single point with band energies, 2 runs (13 atoms, 72 k-points): 12 s (bands at 37 k-points) and 16 s (bands at 117 k-points) on 16 vCPUs (AMD EPYC).", "Our DFT code, r²SCAN single point with band energies, 2 runs (13 atoms): 17 s (60 k-points, bands at 4 k-points) and 19 s (72 k-points, bands at 17 k-points) on 4 vCPUs.", "Our DFT code, HSE06 single point with band energies (13 atoms, 48 k-points, bands at 3 k-points): 7.1 min on 16 vCPUs (Intel Xeon).", "Our DFT code, r²SCAN DFPT Γ-point phonons, permittivity and Born charges with their ground state (13 atoms, 72 k-points, 252-point k-mesh for the density and further k-points of its own for the field's response): 5.4 min on 16 vCPUs (Intel Xeon).", "pydefect, finite-size charge corrections, 19 runs: 2 to 3 s each on 4 vCPUs (AMD EPYC), summing to 43 s.", "Its runs, timed or not, include those on the perfect crystal, and any on an element, but not those behind its hull of competing phases."]}}